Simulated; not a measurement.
{"series": "Sharp joins of Cu and CuAl2", "what_changes": "their faces or their orientation, and with those the strains of the match", "about": "These values are gathered from the members' own records, and the series may have further members that aren't given here. A pair of members is compared in the methods that have both. The methods disagree on it if two put it in opposite orders, each by more than any stated margin, and it's otherwise too close to tell if one is within that margin. Signs are counted likewise. A percentage is null where the mean size is within the margin. Agreement between methods doesn't show that they're right.", "quantities": [{"quantity": "the specific resistance at 300 K, in fΩ m²", "methods_and_checks": ["Landauer transmission at zero bias between perfect leads, by plane-wave DFT, with every method on one structure. The value is 1/G − (1/G₁ + 1/G₂)/2, where G₁ and G₂ are the ballistic conductances of the two leads alone. This method missed its lab check. On sharp joins of 27 pairs of elemental metals, the main method differed from the resistances measured in cold, mostly sputtered multilayers by a factor of 1.8 on average, with 16 too high, and several off by over threefold. A magnet counted by a quarter of the sum of its two spins' resistances. Without the 4 pairs that mix most in those samples the mean factor was 1.6. Where two pairs' measurements differ by over 75%, it ordered them rightly 83% of the time. Through a layer of h-BN it was many orders of magnitude under the one measurement, whose transferred sheet may not have been in clean contact. We found no usable measurement for a conducting liner, a residue or a compound's join."], "members": [{"member": "Cu(001) | Al-terminated CuAl2(001)", "note": "29:5 cells of Cu:CuAl2, with their closest rows 3° apart and strains of up to 0.7%. Other forms, in r²SCAN: 1.09 (0.02 J/m² higher).", "r²SCAN": 0.969, "PBEsol": 0.936, "LAK": 1.0}, {"member": "Cu(111) | Al-terminated CuAl2(110)", "note": "4:1 cells of Cu:CuAl2, with their closest rows 28° apart and strains of up to 2.7%. In r²SCAN, PBEsol and LAK: a crystal's potential in the slab strays from its bulk's by over 0.15 eV somewhere, so the slab may be too short. Other forms, in r²SCAN: 0.695 (0.01 J/m² higher).", "r²SCAN": 0.706, "PBEsol": 0.688, "LAK": 0.726}], "agreement": {"margin": 0.02, "all methods": {"on_each_member's_sign": {"agree": 2, "disagree": 0}, "on_each_pair's_order": {"agree": 1, "disagree": 0}}, "PBEsol against r²SCAN": {"on_each_member's_sign": {"agree": 2, "disagree": 0}, "on_each_pair's_order": {"agree": 1, "disagree": 0}, "mean_difference": -0.0255, "mean_absolute_difference_as_percent_of_the_mean_size": 3.0, "mean_absolute_difference_in_changes_between_members_as_percent_of_their_mean_size": 5.7}, "LAK against r²SCAN": {"on_each_member's_sign": {"agree": 2, "disagree": 0}, "on_each_pair's_order": {"agree": 1, "disagree": 0}, "mean_difference": 0.0255, "mean_absolute_difference_as_percent_of_the_mean_size": 3.0, "mean_absolute_difference_in_changes_between_members_as_percent_of_their_mean_size": 4.2}}}, {"quantity": "the work of adhesion (the least, where several interfaces were parted), in J/m²", "methods_and_checks": ["Plane-wave DFT, at 0 K, with the other methods as single points. Works of adhesion missed our lab check, on 12 similar pairs, nearly all with Cu. Clean cells at 0 K differed from the measurements, most of which were made hot, by 99% of their size on average (10 too high)."], "members": [{"member": "Cu(001) | Al-terminated CuAl2(001)", "note": "29:5 cells of Cu:CuAl2, with their closest rows 3° apart and strains of up to 0.7%.", "r²SCAN": 2.45, "PBEsol": 2.59, "RPBE": 1.88}, {"member": "Cu(111) | Al-terminated CuAl2(110)", "note": "4:1 cells of Cu:CuAl2, with their closest rows 28° apart and strains of up to 2.7%.", "r²SCAN": 2.43, "PBEsol": 2.59, "RPBE": 1.79}], "agreement": {"margin": 0.05, "all methods": {"on_each_member's_sign": {"agree": 2, "disagree": 0}, "on_each_pair's_order": {"agree": 0, "disagree": 0, "too_close_to_tell": 1}}, "PBEsol against r²SCAN": {"on_each_member's_sign": {"agree": 2, "disagree": 0}, "on_each_pair's_order": {"agree": 0, "disagree": 0, "too_close_to_tell": 1}, "mean_difference": 0.15, "mean_absolute_difference_as_percent_of_the_mean_size": 6.1, "mean_absolute_difference_in_changes_between_members_as_percent_of_their_mean_size": null}, "RPBE against r²SCAN": {"on_each_member's_sign": {"agree": 2, "disagree": 0}, "on_each_pair's_order": {"agree": 0, "disagree": 0, "too_close_to_tell": 1}, "mean_difference": -0.605, "mean_absolute_difference_as_percent_of_the_mean_size": 24.8, "mean_absolute_difference_in_changes_between_members_as_percent_of_their_mean_size": null}}}]}